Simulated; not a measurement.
{"formula": "Au4InSb2", "space_group": "P-1", "property": "relaxed structure and formation energy", "method": {"name": "r²SCAN", "program": "dft", "known_error": "On compounds other than oxides and halides in our tests, it missed measured formation enthalpies by 0.06 eV per atom and volumes by 1.6% on average. Its competing phases and elements may have used any of our builds. Put on one zero, their energies agreed within 0.13 meV per atom in nine of ten, but about one magnetic run in fifty ended in another state."}, "notes": ["A learned potential took the relaxation's first steps, and DFT finished it. No distortion of lower symmetry was looked for, except any that an order of spins or orbitals brings, so the crystal may be unstable against one.", "The values with spin–orbit coupling rest on a further run, with no atom moved. All the others leave it out.", "The hull is built from a list of measured and predicted phases of these elements, in the same method. Most of those were relaxed by a learned potential and then loosely by DFT, which in a few left the potential's cell as it was.", "In our tests the cohesive energies of 22 transition metals missed by 0.4 eV per atom on average, and a compound carries its elements' errors in proportion.", "The states at the Fermi level are averaged over about 0.1 eV.", "A label such as Au1 counts that element's sites, in the structure's order.", "The formation energy is relative to fcc Au, tetragonal In and rhombohedral Sb.", "Our list of phases has no other structure of this formula, so none was compared."], "structure": {"cell": {"a": 5.565, "b": 7.515, "c": 8.282, "alpha": 76.93, "beta": 72.38, "gamma": 81.63}, "sites": [["Au", "2i", 0.0048, 0.1929, 0.5064], ["Au", "2i", 0.2715, 0.9854, 0.1426], ["Au", "2i", 0.2873, 0.6402, 0.0184], ["Au", "2i", 0.456, 0.2275, 0.5975], ["In", "2i", 0.2714, 0.4993, 0.3588], ["Sb", "2i", 0.2389, 0.3061, 0.9198], ["Sb", "2i", 0.2414, 0.8864, 0.7125]], "relaxed_in": "r²SCAN", "before_relaxation": {"source": "a calculated one from the Alexandria database", "space_group": "P-1", "cell": {"a": 5.619, "b": 7.56, "c": 8.326, "alpha": 78.85, "beta": 71.49, "gamma": 80.4}, "sites": [["Au", "2i", 0.0247, 0.1923, 0.4824], ["Au", "2i", 0.2751, 0.9836, 0.1556], ["Au", "2i", 0.2889, 0.6437, 0.0126], ["Au", "2i", 0.4557, 0.2332, 0.5941], ["In", "2i", 0.2726, 0.5033, 0.3539], ["Sb", "2i", 0.2377, 0.2998, 0.9279], ["Sb", "2i", 0.2492, 0.8924, 0.7184]]}}, "values": {"formation_energy_eV_per_atom": -0.026, "energy_above_hull_meV_per_atom": 82, "cohesive_energy_eV_per_atom": 3.05, "band_gap_eV": 0.0, "states_at_fermi_level_per_eV_per_atom": 0.35, "unenhanced_sommerfeld_coefficient_mJ_per_K2_per_mol_of_atoms": 0.83, "density_g_per_cm3": 11.88, "volume_Å3_per_atom": 22.89, "magnetic_order": "none", "formation_energy_with_spin_orbit_eV_per_atom": -0.024, "band_gap_with_spin_orbit_eV": 0.0, "states_at_fermi_level_with_spin_orbit_per_eV_per_atom": 0.36, "dimensions_of_bonding": 3, "is_polar": false, "nearest_neighbours_Å": {"Au–Sb": 2.7, "Au–In": 2.76}, "neighbours": {"Au1": "2 In at 2.76 and 2.84 Å, 2 Sb at 2.78 and 2.94 Å and 5 Au (4 at 2.89 to 2.96 and 1 at 3.53 Å)", "Au2": "4 Sb (2 at 2.70 to 2.86 and 2 at 3.23 to 3.60 Å) and 5 Au (4 at 2.90 to 3.03 and 1 at 3.53 Å)", "Au3": "1 In at 2.76 Å, 4 Sb at 2.80 to 2.93 Å and 2 Au at 2.92 and 2.98 Å", "Au4": "3 Sb (1 at 2.74, 1 at 2.83 and 1 at 2.85 Å), 2 In at 2.82 and 2.87 Å and 3 Au (1 at 2.89, 1 at 2.90 and 1 at 3.03 Å)", "In": "5 Au at 2.76 to 2.87 Å, 1 In at 3.21 Å and 1 Sb at 3.27 Å", "Sb1": "6 Au at 2.70 to 3.23 Å and 1 In at 3.27 Å", "Sb2": "7 Au (6 at 2.78 to 2.94 and 1 at 3.60 Å) and 1 Sb at 3.57 Å"}, "lowest_mixture_of_other_formulas": [{"formula": "Au2InSb", "space_group": "P-6m2", "share_of_atoms": 0.571, "formation_energy_eV_per_atom": -0.167, "structure_is_by_analogy": true}, {"formula": "AuSb2", "space_group": "Pa-3", "share_of_atoms": 0.214, "formation_energy_eV_per_atom": -0.059, "structure_is_from": "the Materials Project"}, {"formula": "Au", "share_of_atoms": 0.214}], "energy_above_that_mixture_meV_per_atom": 82}, "notes_on_the_results": {"notes": ["No lower state came from starting with parallel spins."]}, "run_times": {"relaxation_and_ground_state": ["The learned potential PET-MAD, first guess at the structure, which DFT may not use (14 atoms): 9 s on 4 vCPUs (Intel Xeon).", "r²SCAN single point, 5 runs (14 atoms): from 15 s (112 k-points, spin-polarised, light settings) to 38 s (300 k-points) on 16 vCPUs (Intel Xeon), summing to 1.7 min.", "r²SCAN relaxation, 2 runs (14 atoms): 84 s (300 k-points, 6 steps) and 86 s (144 k-points, 9 steps) on 16 vCPUs (Intel Xeon).", "r²SCAN single point with band energies (14 atoms, 168 k-points, bands at 370 k-points): 43 s on 16 vCPUs (Intel Xeon).", "r²SCAN single point with density of states (14 atoms, 72 k-points, 576-point k-mesh for the density of states): 48 s on 16 vCPUs (Intel Xeon).", "r²SCAN+SOC single point with density of states (14 atoms, 72 k-points, 576-point k-mesh for the density of states): 2.7 min on 16 vCPUs (Intel Xeon).", "Together these used 2.3 vCPU-hours."]}}